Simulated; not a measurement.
{"formula": "C10H8BrNO3", "space_group": "P2_1", "property": "spin–orbit splittings at the band edges", "method": {"name": "r²SCAN with spin–orbit coupling", "program": "dft", "known_error": "In our tests on 11 semiconductors with no atom heavier than tellurium, r²SCAN's split-off energies were typically 5% under the measured ones (in Carrier and Wei, arXiv:cond-mat/0403409), while its gaps are usually too narrow, and its spin splittings have had only one test against measurement (Sakano et al., arXiv:1205.3005)."}, "notes": ["The bands, and so the gap, were made self-consistent with spin–orbit coupling, with no atom moved.", "Coordinates of k are in the reciprocal axes of the conventional cell.", "The remaining notes are on the crystal's structure and ground state.", "In a crystal of molecules, the gap in r²SCAN+rVV10 was typically 35 to 45% narrower than by G₀W₀ in our tests."], "structure": {"cell": {"a": 6.973, "b": 6.855, "c": 9.949, "beta": 97.09}, "sites": [["C", "2a", 0.1453, 0, 0.3534], ["C", "2a", 0.178, 0.9344, 0.588], ["C", "2a", 0.1795, 0.8116, 0.3232], ["C", "2a", 0.2222, 0.0581, 0.9507], ["C", "2a", 0.2317, 0.0499, 0.7143], ["C", "2a", 0.2586, 0.6785, 0.4272], ["C", "2a", 0.2888, 0.2476, 0.9555], ["C", "2a", 0.302, 0.2387, 0.7186], ["C", "2a", 0.3156, 0.7696, 0.5642], ["C", "2a", 0.3335, 0.3413, 0.8396], ["H", "2a", 0.0329, 0.8742, 0.5912], ["H", "2a", 0.0979, 0.1101, 0.2781], ["H", "2a", 0.1533, 0.7618, 0.2193], ["H", "2a", 0.1877, 0.9756, 0.0369], ["H", "2a", 0.3126, 0.6615, 0.6441], ["H", "2a", 0.3256, 0.3071, 0.6237], ["H", "2a", 0.3833, 0.491, 0.8436], ["H", "2a", 0.4637, 0.8247, 0.5671], ["O", "2a", 0.1444, 0.7792, 0.8293], ["O", "2a", 0.1608, 0.0742, 0.4779], ["O", "2a", 0.2888, 0.5044, 0.4067], ["N", "2a", 0.198, 0.9585, 0.8314], ["Br", "2a", 0.3142, 0.3751, 0.125]], "relaxed_in": "r²SCAN+rVV10", "starting_structure": "a measured one from the Crystallography Open Database"}, "values": {"r²SCAN_gap_without_the_coupling_eV": 2.9, "r²SCAN_gap_with_the_coupling_eV": 2.9, "valence_top_at": "zone-boundary point k = (0.5, 0, 0)", "conduction_bottom_at": "Γ", "valence_spin_splitting_meV": 0, "valence_spin_splitting_coefficient_α_eV_Å": "under 0.05", "conduction_spin_splitting_meV": 0, "conduction_spin_splitting_coefficient_α_eV_Å": "under 0.05"}, "ground_state": {"method": "r²SCAN+rVV10", "program": "dft", "energy_above_hull_meV_per_atom": 392, "magnetic_order": "none"}, "notes_on_the_results": {"notes": ["Without the coupling, neither edge is a threefold level that lies clear of the other bands, so no split-off energy is given.", "Spins at the valence edge: the band's two branches lie within 1 meV of each other. Near the zone-boundary point k = (0.5, 0, 0) they have no splitting that is linear in k, or one with a coefficient under 0.05 eV Å. The fit gives about 0.015, which is too small to be resolved here.", "Spins at the conduction edge: the band's two branches lie within 1 meV of each other. Near Γ they have no splitting that is linear in k, or one with a coefficient under 0.05 eV Å. The fit gives about 0.007, which is too small to be resolved here."]}, "run_times": {"this_property": ["r²SCAN single point, 2 runs (46 atoms): 7 s (24 k-points) and 18 s (90 k-points) on 16 vCPUs (AMD EPYC).", "r²SCAN single point with band energies, 3 runs (46 atoms, 24 k-points): from 10 s (bands at 24 k-points) to 29 s (bands at 70 k-points) on 16 vCPUs (AMD EPYC), summing to 50 s.", "r²SCAN+SOC single point with band energies (46 atoms, 24 k-points, with a search for the band edges over many further k-points): 79 s on 16 vCPUs (AMD EPYC).", "Together these used 41 vCPU-minutes."]}}